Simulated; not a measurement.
{"formula": "TaNbPd6", "space_group": "Pmm2", "property": "Bader charges", "method": {"name": "r²SCAN, with Bader's analysis of the density", "program": "our DFT code", "known_error": "In our tests on over 100 crystals, our DFT code's and VASP's mean charges of an element differed by 0.01 e in the median, and by about 0.3 e at most, in perchlorates, where our DFT code's match a calculation with all the electrons."}, "notes": ["A Bader charge is not an oxidation state: in a salt it's usually smaller, and in an alloy it also counts how the atoms share the space.", "Our own script averages the atoms' charges, and gives any maximum of the density on a bond between two like atoms of a non-metal or metalloid to those atoms.", "Electrons between the atoms, as in an electride, count as an atom's unless the density has a maximum there.", "The values leave out spin–orbit coupling."], "structure": {"cell": {"a": 4.566, "b": 5.492, "c": 4.867}, "sites": [["Ta", "1a", 0, 0, 0], ["Nb", "1d", 0.5, 0.5, 0.3101], ["Pd", "1b", 0, 0.5, 0.9959], ["Pd", "1c", 0.5, 0, 0.3129], ["Pd", "2g", 0, 0.2494, 0.4917], ["Pd", "2h", 0.5, 0.2497, 0.8182]], "relaxed_in": "r²SCAN", "starting_structure": "a calculated one from the Open Quantum Materials Database"}, "values": {"mean_charges_e": {"Ta": 1.61, "Nb": 1.5, "Pd": -0.52}, "mean_basin_volumes_Å3": {"Ta": 13.0, "Nb": 12.8, "Pd": 16.0}}, "ground_state": {"method": "r²SCAN", "program": "our DFT code", "energy_above_hull_meV_per_atom": 6, "magnetic_order": "none"}, "run_times": {"this_property": ["Our DFT code, r²SCAN single point with Bader charges (8 atoms, 756 k-points): 53 s on 4 vCPUs (AMD EPYC)."]}}